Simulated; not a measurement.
{"material": "amorphous Mg₀.₈Si₀.₂O₁.₂ on GaN", "family": "amorphous insulators on GaN and silicon carbide", "design": {"channel": "GaN", "host": "Mg", "guest": "Si", "share": 0.2, "nitrogen": 0}, "what": "one cell of amorphous Mg₀.₈Si₀.₂O₁.₂", "formula": "Mg48O72Si12", "method": "Quenched from the melt with the learned potential PET-MAD, which also gave the vibrations, and relaxed with its cell in r²SCAN (our DFT code). The gap with vibrations is from one snapshot, so its difference from the gap at rest is noisy. A gap is at Γ. It passes over one filled level for every 20 anions, and up to as many empty ones that are spread over fewer than ten atoms. The optical permittivity is from r²SCAN in VASP.", "check_against_measurements": {"summary": "Barriers for holes were compared with 18 photoemission values from three groups, mostly of simple oxides on GaN. A change of insulator within one group's values was 0.63 eV off, against 1.03 eV for predicting no change, but among the metal oxides alone it was hardly better than predicting no change. Barriers for electrons failed the same check (1.6 eV off, no better than no change), and oxynitrides, the interface's own dipole and the other properties are unchecked.", "properties": {"barrier for holes": {"bar": "missed, with an error in a change of 0.63 eV, where 0.5 was allowed and predicting no change gives 1.03", "least_change_taken_as_resolved": "0.65 eV"}}, "failed": {"barrier for electrons": "an error in a change of 1.63 eV, against a bar of 0.50 and 1.60 for predicting no change"}}, "known_limit": "Against 12 measured cases on GaN and SiC, ten of this method's conduction edges were within about 0.8 eV, as often high as low. MgO's was about 3 eV too low, and that of an oxide of Al and Ti 1.5 eV too high. So a change in the barrier for electrons between insulators was no better than predicting none.", "caveats": ["By our own rule, a cell is partly crystallised if its cations' strongest Bragg peak is over half a perfect crystal's. Glassy ones have 0.15 to 0.4 of it, and some lie between.", "The hybrid's gaps of these glasses can miss those of real films by about 2 eV either way. Silica's is 9.9 eV against a measured 8.9 (Afanas'ev and Stesmans, 2000), and MgO's barriers on GaN are 2.3 eV for holes and 0.1 for electrons, against a measured 1.2 and 2.8 (Supardan and colleagues, 2019)."], "quench_ps": 14.4, "partly_crystallised": false, "density_g_cm3": 2.798, "optical_permittivity_zz": 2.656, "gap_ev": {"r2scan": 4.034, "hse06": 5.045, "dielectric_dependent_pbe0": 7.002, "dielectric_dependent_pbe0_with_vibrations": 6.574}, "cations": {"Mg": {"anions_around": 4.604, "median_bond_angstrom": 2.015}, "Si": {"anions_around": 4.0, "median_bond_angstrom": 1.628}}, "largest_force_left_ev_angstrom": 0.034, "structure_from_learned_potential": {"lattice_angstrom": [[11.698, 0.0, 0.0], [0.0, 11.698, 0.0], [0.0, 0.0, 11.698]], "sites_fractional": [["Si", 0.4942, 0.3296, 0.1636], ["O", 0.0009, 0.1324, 0.7907], ["Mg", 0.5084, 0.8229, 0.6413], ["Mg", 0.1146, 0.2549, 0.7825], ["O", 0.3463, 0.4395, 0.8796], ["O", 0.4803, 0.7578, 0.367], ["Mg", 0.6827, 0.1657, 0.2907], ["O", 0.2693, 0.7115, 0.8895], ["O", 0.3907, 0.0134, 0.317], ["O", 0.736, 0.0745, 0.142], ["Mg", 0.3034, 0.4644, 0.268], ["Mg", 0.3166, 0.2927, 0.5769], ["Mg", 0.248, 0.7258, 0.0578], ["O", 0.5363, 0.9627, 0.5456], ["O", 0.8737, 0.7479, 0.632], ["O", 0.3791, 0.3159, 0.0822], ["Mg", 0.6371, 0.6819, 0.3235], ["Mg", 0.4243, 0.0909, 0.1751], ["O", 0.3293, 0.3289, 0.3838], ["O", 0.6325, 0.1416, 0.4464], ["Si", 0.4088, 0.7266, 0.8537], ["Mg", 0.5119, 0.5042, 0.8825], ["Mg", 0.5814, 0.1481, 0.8135], ["O", 0.5655, 0.332, 0.8453], ["Si", 0.7946, 0.4529, 0.3309], ["Mg", 0.1462, 0.586, 0.8772], ["Mg", 0.5164, 0.9237, 0.3796], ["O", 0.2333, 0.1959, 0.6852], ["O", 0.5205, 0.2111, 0.2316], ["O", 0.0132, 0.0543, 0.0598], ["Mg", 0.6623, 0.7195, 0.9911], ["Mg", 0.8196, 0.5623, 0.8919], ["O", 0.9851, 0.8365, 0.4407], ["O", 0.4781, 0.9905, 0.0612], ["Mg", 0.1625, 0.3155, 0.406], ["O", 0.0201, 0.3836, 0.7132], ["O", 0.5883, 0.1683, 0.6568], ["O", 0.5581, 0.5735, 0.4643], ["O", 0.7244, 0.5415, 0.2507], ["Mg", 0.976, 0.8852, 0.6052], ["O", 0.1789, 0.1432, 0.4181], ["O", 0.85, 0.3927, 0.8966], ["O", 0.6057, 0.3594, 0.0876], ["O", 0.0953, 0.9033, 0.2521], ["O", 0.4775, 0.4435, 0.2427], ["Si", 0.7581, 0.7118, 0.7059], ["Mg", 0.0073, 0.8989, 0.1134], ["Mg", 0.837, 0.9007, 0.3627], ["O", 0.8736, 0.0685, 0.3293], ["O", 0.3527, 0.5762, 0.3937], ["Mg", 0.3372, 0.0244, 0.977], ["Mg", 0.5614, 0.3348, 0.6757], ["Mg", 0.3405, 0.5099, 0.7151], ["O", 0.9164, 0.4564, 0.2511], ["Mg", 0.2541, 0.9547, 0.2347], ["Mg", 0.6936, 0.3711, 0.9507], ["Mg", 0.3432, 0.1584, 0.3819], ["O", 0.7011, 0.0666, 0.8781], ["O", 0.2591, 0.5957, 0.1671], ["Si", 0.4454, 0.6574, 0.4595], ["O", 0.0158, 0.6848, 0.2788], ["Si", 0.0072, 0.3513, 0.2517], ["O", 0.4104, 0.8438, 0.7804], ["O", 0.8548, 0.208, 0.6324], ["O", 0.8676, 0.9773, 0.7047], ["Mg", 0.845, 0.6895, 0.2128], ["Mg", 0.7446, 0.2562, 0.5132], ["O", 0.1742, 0.5454, 0.718], ["O", 0.1785, 0.3939, 0.5501], ["O", 0.8571, 0.6744, 0.0321], ["Mg", 0.3204, 0.7082, 0.2817], ["Mg", 0.2311, 0.8584, 0.7711], ["O", 0.7873, 0.7389, 0.3671], ["Mg", 0.1833, 0.0796, 0.5709], ["Mg", 0.6077, 0.5305, 0.135], ["O", 0.7036, 0.382, 0.6167], ["O", 0.657, 0.9249, 0.2841], ["O", 0.749, 0.3219, 0.3457], ["O", 0.39, 0.7211, 0.568], ["O", 0.0997, 0.4973, 0.0114], ["O", 0.4295, 0.4101, 0.6089], ["Si", 0.9267, 0.0999, 0.6772], ["Mg", 0.9013, 0.1177, 0.1674], ["O", 0.2032, 0.7747, 0.3914], ["Mg", 0.1317, 0.1684, 0.0756], ["O", 0.6571, 0.5444, 0.9616], ["Mg", 0.0465, 0.0128, 0.8992], ["Mg", 0.9009, 0.6605, 0.4684], ["O", 0.265, 0.0836, 0.1214], ["Mg", 0.6251, 0.0342, 0.0126], ["Mg", 0.4547, 0.434, 0.4318], ["Si", 0.0938, 0.4676, 0.6285], ["O", 0.135, 0.4101, 0.2489], ["Mg", 0.242, 0.4042, 0.0101], ["O", 0.0148, 0.057, 0.5719], ["O", 0.113, 0.8004, 0.666], ["Mg", 0.8487, 0.3675, 0.7152], ["Mg", 0.242, 0.8098, 0.5504], ["O", 0.599, 0.6974, 0.158], ["Mg", 0.0156, 0.672, 0.6907], ["Mg", 0.6901, 0.5417, 0.5707], ["Mg", 0.4118, 0.2873, 0.9114], ["O", 0.9878, 0.653, 0.8551], ["O", 0.4853, 0.7318, 0.9668], ["O", 0.4219, 0.1288, 0.8657], ["O", 0.9872, 0.2712, 0.1383], ["Mg", 0.3196, 0.0682, 0.7476], ["Si", 0.9631, 0.7375, 0.9635], ["O", 0.6463, 0.7235, 0.6269], ["Mg", 0.4928, 0.8256, 0.1087], ["O", 0.4143, 0.1574, 0.5298], ["O", 0.6817, 0.881, 0.0498], ["O", 0.7799, 0.5736, 0.726], ["O", 0.0749, 0.7443, 0.0491], ["O", 0.8566, 0.8733, 0.1882], ["Mg", 0.7939, 0.9323, 0.8494], ["O", 0.4518, 0.6185, 0.7784], ["O", 0.2729, 0.9555, 0.6296], ["O", 0.0168, 0.5634, 0.5648], ["Mg", 0.0073, 0.1202, 0.4117], ["O", 0.3295, 0.8235, 0.1601], ["O", 0.8125, 0.5151, 0.4523], ["Mg", 0.0922, 0.5727, 0.1669], ["Si", 0.0754, 0.7975, 0.3405], ["Si", 0.5415, 0.1026, 0.5447], ["O", 0.9426, 0.8726, 0.9323], ["O", 0.0008, 0.2823, 0.369], ["Mg", 0.9962, 0.3646, 0.9809], ["Si", 0.732, 0.9326, 0.1681], ["O", 0.7425, 0.7703, 0.8318], ["O", 0.1425, 0.2769, 0.9484], ["O", 0.2115, 0.9877, 0.8723]]}, "structure_after_r2scan": {"lattice_angstrom": [[11.382, 0.146, 0.184], [0.146, 11.565, -0.04], [0.184, -0.04, 11.979]], "sites_fractional": [["Si", 0.5096, 0.3209, 0.1687], ["O", 0.0023, 0.1313, 0.787], ["Mg", 0.5079, 0.823, 0.636], ["Mg", 0.1151, 0.2565, 0.7833], ["O", 0.328, 0.4579, 0.9256], ["O", 0.4716, 0.7627, 0.3724], ["Mg", 0.6924, 0.1552, 0.3036], ["O", 0.2665, 0.7127, 0.8847], ["O", 0.3945, 0.0146, 0.3031], ["O", 0.7366, 0.0753, 0.1389], ["Mg", 0.3083, 0.4588, 0.272], ["Mg", 0.3192, 0.2964, 0.5747], ["Mg", 0.2544, 0.7167, 0.0517], ["O", 0.5448, 0.9611, 0.5412], ["O", 0.8685, 0.7492, 0.6373], ["O", 0.3919, 0.2959, 0.0951], ["Mg", 0.6333, 0.6797, 0.3208], ["Mg", 0.4158, 0.108, 0.1645], ["O", 0.3354, 0.3278, 0.3817], ["O", 0.6457, 0.1503, 0.4618], ["Si", 0.4105, 0.726, 0.8535], ["Mg", 0.4952, 0.5028, 0.8981], ["Mg", 0.5676, 0.1517, 0.8226], ["O", 0.5489, 0.3346, 0.8503], ["Si", 0.806, 0.458, 0.3304], ["Mg", 0.1764, 0.5533, 0.8748], ["Mg", 0.5125, 0.9277, 0.3791], ["O", 0.2372, 0.1977, 0.6828], ["O", 0.5294, 0.2059, 0.2441], ["O", 0.0075, 0.0512, 0.0554], ["Mg", 0.6606, 0.7173, 0.994], ["Mg", 0.8244, 0.5582, 0.8977], ["O", 0.9756, 0.8416, 0.4443], ["O", 0.4729, 0.9952, 0.0586], ["Mg", 0.1658, 0.3028, 0.4012], ["O", 0.0262, 0.3922, 0.7184], ["O", 0.5721, 0.1648, 0.668], ["O", 0.5596, 0.5723, 0.4511], ["O", 0.7365, 0.545, 0.2476], ["Mg", 0.9701, 0.8868, 0.6063], ["O", 0.188, 0.1329, 0.415], ["O", 0.8496, 0.3876, 0.8947], ["O", 0.6252, 0.3468, 0.0932], ["O", 0.0873, 0.9188, 0.2627], ["O", 0.4871, 0.4408, 0.2412], ["Si", 0.7543, 0.7035, 0.7114], ["Mg", 0.0133, 0.8992, 0.1189], ["Mg", 0.8239, 0.9063, 0.3642], ["O", 0.8659, 0.0741, 0.3274], ["O", 0.3475, 0.5753, 0.3881], ["Mg", 0.3304, 0.021, 0.9766], ["Mg", 0.5583, 0.3376, 0.6818], ["Mg", 0.3597, 0.5533, 0.6645], ["O", 0.9376, 0.4615, 0.2573], ["Mg", 0.2533, 0.9595, 0.2347], ["Mg", 0.6883, 0.3659, 0.9454], ["Mg", 0.3575, 0.158, 0.3778], ["O", 0.6945, 0.0676, 0.8792], ["O", 0.2553, 0.5846, 0.1653], ["Si", 0.4402, 0.6537, 0.4517], ["O", 0.0166, 0.6954, 0.2792], ["Si", 0.018, 0.3437, 0.2407], ["O", 0.416, 0.8404, 0.7773], ["O", 0.862, 0.2204, 0.6325], ["O", 0.8603, 0.9863, 0.6995], ["Mg", 0.8423, 0.6963, 0.214], ["Mg", 0.7586, 0.2685, 0.5108], ["O", 0.1928, 0.5396, 0.7072], ["O", 0.1723, 0.3865, 0.5395], ["O", 0.854, 0.6759, 0.0302], ["Mg", 0.3137, 0.7049, 0.2764], ["Mg", 0.2278, 0.8532, 0.7702], ["O", 0.7799, 0.7426, 0.3689], ["Mg", 0.1935, 0.0808, 0.5683], ["Mg", 0.6164, 0.5259, 0.1362], ["O", 0.7011, 0.3878, 0.6174], ["O", 0.6578, 0.9375, 0.288], ["O", 0.7558, 0.3288, 0.3468], ["O", 0.3849, 0.7022, 0.5705], ["O", 0.0853, 0.4994, 0.0182], ["O", 0.4358, 0.415, 0.5958], ["Si", 0.9291, 0.1056, 0.6746], ["Mg", 0.8983, 0.1215, 0.1661], ["O", 0.2012, 0.7814, 0.392], ["Mg", 0.1257, 0.1674, 0.0655], ["O", 0.6519, 0.5406, 0.9661], ["Mg", 0.0384, 0.0101, 0.897], ["Mg", 0.8989, 0.6684, 0.4733], ["O", 0.2541, 0.0814, 0.1195], ["Mg", 0.6263, 0.037, 0.0161], ["Mg", 0.4688, 0.4235, 0.4225], ["Si", 0.1002, 0.4686, 0.6265], ["O", 0.1554, 0.3814, 0.2247], ["Mg", 0.2312, 0.4159, 0.0574], ["O", 0.0188, 0.0578, 0.569], ["O", 0.1096, 0.8019, 0.6652], ["Mg", 0.8489, 0.3829, 0.7157], ["Mg", 0.2361, 0.8105, 0.5495], ["O", 0.5915, 0.6953, 0.1617], ["Mg", 0.0146, 0.6721, 0.6993], ["Mg", 0.6849, 0.5437, 0.5641], ["Mg", 0.3777, 0.2911, 0.9216], ["O", 0.9988, 0.6461, 0.8593], ["O", 0.4775, 0.733, 0.9692], ["O", 0.405, 0.1325, 0.8715], ["O", 0.9807, 0.2722, 0.1301], ["Mg", 0.3155, 0.066, 0.7519], ["Si", 0.9666, 0.7352, 0.962], ["O", 0.6427, 0.7067, 0.6303], ["Mg", 0.4882, 0.8308, 0.1091], ["O", 0.417, 0.1555, 0.5232], ["O", 0.6752, 0.8789, 0.0593], ["O", 0.791, 0.5677, 0.7348], ["O", 0.073, 0.7466, 0.053], ["O", 0.8569, 0.8722, 0.1894], ["Mg", 0.7891, 0.9311, 0.8398], ["O", 0.4549, 0.6118, 0.783], ["O", 0.2803, 0.951, 0.6298], ["O", 0.0208, 0.5687, 0.5695], ["Mg", 0.0136, 0.1054, 0.4032], ["O", 0.3197, 0.8192, 0.1587], ["O", 0.8174, 0.5198, 0.4505], ["Mg", 0.0794, 0.5867, 0.16], ["Si", 0.071, 0.807, 0.3438], ["Si", 0.5466, 0.1036, 0.5503], ["O", 0.9403, 0.868, 0.9207], ["O", 0.008, 0.2697, 0.3522], ["Mg", 0.994, 0.3651, 0.9792], ["Si", 0.7304, 0.9353, 0.169], ["O", 0.7297, 0.7699, 0.8307], ["O", 0.152, 0.2785, 0.9462], ["O", 0.2079, 0.9839, 0.871]]}, "run_times": ["r²SCAN and HSE06 on the channel's crystal in our DFT code (4 atoms): 11 s on 16 vCPUs (Intel Xeon).", "melt, quench and vibrations of the glass with PET-MAD, 6 runs (132 atoms): 2,830 to 3,625 s each on 4 vCPUs (AMD EPYC).", "r²SCAN relaxation of the glass in our DFT code, 6 runs (132 atoms): 139 to 285 s each on 16 vCPUs (AMD EPYC, Intel Xeon).", "levels of the glass in our DFT code, once with HSE06 and twice with dielectric-dependent PBE0, 6 runs (132 atoms): 309 to 537 s each on 16 vCPUs (AMD EPYC, Intel Xeon).", "melt and quench of the insulator on the channel with PET-MAD, 10 runs (309 atoms): 783 to 2,295 s each on 16 vCPUs (AMD EPYC, Intel Xeon).", "r²SCAN relaxation of the stack in our DFT code, 10 runs (399 atoms): 324 to 617 s each on 16 vCPUs (AMD EPYC, Intel Xeon)."]}